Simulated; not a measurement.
{"formula": "Cs2NaEuF6", "space_group": "Fm-3m", "property": "effective masses", "method": {"name": "r²SCAN without spin–orbit coupling or phonons, as the bare bands' conductivity masses, averaged over each edge's carriers at 300 K", "program": "The DFT code and BoltzTraP2 26.3.1"}, "notes": ["The distance to the next band is the least at one k-point, among the states within 0.1 eV of the edge.", "The masses are averaged over magnetic domains.", "A density-of-states mass is that of one band with both spins which would hold as many carriers.", "Spin–orbit coupling on its heavy atoms can change the masses markedly.", "The moments are held in their order, which a real crystal may have lost at 300 K. Another order, even of nearly the same energy, can halve or double a heavy mass.", "Values are capped at 50 mₑ. A heavier mass is only rough, and the interpolation's noise can make it far too light.", "The remaining notes are on the crystal's structure and ground state.", "r²SCAN puts Eu's filled 4f levels too high, which narrows the gap of a compound of divalent Eu or closes it, and its volume can be 5% too small. It also binds trivalent Eu too weakly, by about 0.6 eV for each Eu atom beyond its usual error, in our test against measurement.", "Beside the open 4f shell of trivalent Ce, Eu or Yb, the gap in r²SCAN usually opens at the 4f levels, and was 4 to 8 times too narrow in our tests on five oxides.", "r²SCAN can choose the wrong magnetic order, or give one to a crystal that really has none."], "caution": "Some of these results are doubtful; see the notes after them.", "structure": {"cell": {"a": 9.102}, "sites": [["Cs", "8c", 0.25, 0.25, 0.25], ["Na", "4a", 0, 0, 0], ["Eu", "4b", 0.5, 0.5, 0.5], ["F", "24e", 0.2552, 0, 0]], "relaxed_in": "r²SCAN", "starting_structure": "a calculated one from the Alexandria database"}, "values": {"electron_mass_mₑ": "over 50", "electron_density_of_states_mass_mₑ": 14, "effective_density_of_conduction_states_at_300_K_per_cm3": 1.3e+21, "conduction_bottom_at": "L", "distance_to_the_next_conduction_band_of_its_spin_eV": "over 5", "distance_to_the_conduction_bottom_of_the_other_spin_eV": 3.74, "hole_mass_mₑ": "over 50", "hole_density_of_states_mass_mₑ": 35, "effective_density_of_valence_states_at_300_K_per_cm3": 5.1e+21, "valence_top_at": "Γ", "distance_to_the_next_valence_band_of_its_spin_eV": 0.0, "distance_to_the_valence_top_of_the_other_spin_eV": 1.89}, "ground_state": {"method": "r²SCAN", "program": "dft", "energy_above_hull_meV_per_atom": 0, "magnetic_order": "ferromagnetic", "kind_of_order_is_decided_in_this_method": false}, "notes_on_the_results": {"notes": ["Electrons, whose edge lies at L: 88 mₑ in all directions. Their density-of-states mass, that of one band with both spins which would hold as many carriers as all their valleys do, is 14.2 mₑ. At the edge's own wavevector, the next band of its spin lies 5.98 eV higher. Among the states within 0.1 eV of the edge, that vertical distance falls to about 5.04 eV. The other spin's edge lies about 3.74 eV higher.", "Holes, whose edge lies at Γ: 150 mₑ in all directions. Their density-of-states mass, that of one band with both spins which would hold as many carriers as all their valleys do, is 34.6 mₑ. Two bands of one spin meet at the edge, to within 5 meV. The other spin's edge lies about 1.89 eV lower.", "The gap of these bands, 0.94 eV, is well under HSE06's, 5.21, so their edges may be other states than the real ones, or have other shapes.", "The remaining notes are on the crystal's structure and ground state.", "Its Eu has a moment of about 6 μB, which marks it as trivalent, or nearly so. The real trivalent ion has no moment in its ground state, since its orbital moment, which is left out here, cancels its spin. r²SCAN also puts its one empty majority-spin 4f level at or just above the Fermi level, which closes any real gap or makes it far too narrow.", "The magnetic order is undecided, since the lowest states are too close to rank with confidence.", "A distortion to a lower symmetry strains the crystal by up to 0.5% and shifts atoms by up to 0.02 Å, which is averaged out in the structure that is given."], "on_the_method": {"known_error": "We have no test on magnets or on bands as narrow as its electrons' and holes', whose masses depend strongly on the functional, and whose real carriers often hop as small polarons."}}, "run_times": {"this_property": ["r²SCAN single point with band energies, 4 runs (10 atoms, 6×6×6 k-mesh, spin-polarised): from 7 s (bands at 40 k-points) to 14 s (bands at 320 k-points) on 16 vCPUs, summing to 46 s.", "r²SCAN single point with band energies (10 atoms, 6×6×6 k-mesh, bands at 1 k-point, spin-polarised): 21 s on 4 vCPUs (Intel Xeon).", "BoltzTraP2, band interpolation and Boltzmann transport (10 atoms, 4 bands, 44 irreducible k-points): 5 s on 4 vCPUs (AMD EPYC).", "Together these used 14 vCPU-minutes."]}}